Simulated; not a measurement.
{"formula": "Sr2GeO4", "space_group": "Pna2_1", "property": "electric field gradients and quadrupole couplings", "method": {"name": "r²SCAN", "program": "dft", "known_error": "In our tests on 74 crystals, 83 quadrupole couplings of various elements lay typically 10% from the measured ones, and within 25% four times in five, though small ones can be far off."}, "notes": ["The gradients are for atoms at rest. Vzz is the tensor's principal value of largest size. A coupling is the size of eQVzz/h, for the isotope's tabulated quadrupole moment Q (Stone, IAEA, INDC(NDS)-0833, 2021). A site's number counts its element's sites in the structure's order.", "The remaining notes are on the crystal's structure and ground state.", "The gap in r²SCAN is typically 20 to 30% too narrow, by our tests."], "caution": "Some of these results are doubtful; see the notes after them.", "structure": {"cell": {"a": 14.306, "b": 5.877, "c": 9.936}, "sites": [["Sr", "4a", 0.0442, 0.2237, 0], ["Sr", "4a", 0.1209, 0.203, 0.3672], ["Sr", "4a", 0.1286, 0.728, 0.7721], ["Sr", "4a", 0.2035, 0.7088, 0.142], ["Ge", "4a", 0.0207, 0.2723, 0.6536], ["Ge", "4a", 0.2355, 0.7188, 0.486], ["O", "4a", 0.005, 0.0458, 0.7651], ["O", "4a", 0.0301, 0.4782, 0.2221], ["O", "4a", 0.0433, 0.7865, 0.0051], ["O", "4a", 0.1232, 0.82, 0.5186], ["O", "4a", 0.1364, 0.3313, 0.6134], ["O", "4a", 0.2025, 0.1444, 0.135], ["O", "4a", 0.2038, 0.4652, 0.9305], ["O", "4a", 0.2478, 0.5074, 0.3624]], "relaxed_in": "r²SCAN", "starting_structure": "a calculated one from the Materials Project"}, "values": {"sites": {"Sr1": {"Vzz_1e21_V_per_m2": -8.32, "asymmetry": 0.76, "isotope": "87Sr", "quadrupole_coupling_size_MHz": 61.4, "highest_NQR_line_MHz": 9.73}, "Sr2": {"Vzz_1e21_V_per_m2": 6.89, "asymmetry": 0.15, "isotope": "87Sr", "quadrupole_coupling_size_MHz": 50.8, "highest_NQR_line_MHz": 8.45}, "Sr3": {"Vzz_1e21_V_per_m2": -5.03, "asymmetry": 0.63, "isotope": "87Sr", "quadrupole_coupling_size_MHz": 37.1, "highest_NQR_line_MHz": 5.98}, "Sr4": {"Vzz_1e21_V_per_m2": 6.44, "asymmetry": 0.85, "isotope": "87Sr", "quadrupole_coupling_size_MHz": 47.5, "highest_NQR_line_MHz": 7.43}, "Ge1": {"Vzz_1e21_V_per_m2": -3.49, "asymmetry": 0.67, "isotope": "73Ge", "quadrupole_coupling_size_MHz": 16.5, "highest_NQR_line_MHz": 2.66}, "Ge2": {"Vzz_1e21_V_per_m2": -4.01, "asymmetry": 0.89, "isotope": "73Ge", "quadrupole_coupling_size_MHz": 19.0, "highest_NQR_line_MHz": 2.96}, "O1": {"Vzz_1e21_V_per_m2": 7.65, "asymmetry": 0.17, "Vzz_axis": "towards a neighbouring Ge", "isotope": "17O", "quadrupole_coupling_size_MHz": 4.74, "highest_NQR_line_MHz": 1.41}, "O2": {"Vzz_1e21_V_per_m2": 7.16, "asymmetry": 0.15, "Vzz_axis": "towards a neighbouring Ge", "isotope": "17O", "quadrupole_coupling_size_MHz": 4.43, "highest_NQR_line_MHz": 1.32}, "O3": {"Vzz_1e21_V_per_m2": 7.51, "asymmetry": 0.14, "Vzz_axis": "towards a neighbouring Ge", "isotope": "17O", "quadrupole_coupling_size_MHz": 4.65, "highest_NQR_line_MHz": 1.39}, "O4": {"Vzz_1e21_V_per_m2": 8.85, "asymmetry": 0.22, "Vzz_axis": "towards a neighbouring Ge", "isotope": "17O", "quadrupole_coupling_size_MHz": 5.48, "highest_NQR_line_MHz": 1.63}, "O5": {"Vzz_1e21_V_per_m2": 8.65, "asymmetry": 0.15, "Vzz_axis": "towards a neighbouring Ge", "isotope": "17O", "quadrupole_coupling_size_MHz": 5.35, "highest_NQR_line_MHz": 1.6}, "O6": {"Vzz_1e21_V_per_m2": 8.47, "asymmetry": 0.22, "Vzz_axis": "towards a neighbouring Ge", "isotope": "17O", "quadrupole_coupling_size_MHz": 5.24, "highest_NQR_line_MHz": 1.56}, "O7": {"Vzz_1e21_V_per_m2": 6.73, "asymmetry": 0.25, "Vzz_axis": "towards a neighbouring Ge", "isotope": "17O", "quadrupole_coupling_size_MHz": 4.17, "highest_NQR_line_MHz": 1.23}, "O8": {"Vzz_1e21_V_per_m2": 8.61, "asymmetry": 0.19, "Vzz_axis": "towards a neighbouring Ge", "isotope": "17O", "quadrupole_coupling_size_MHz": 5.33, "highest_NQR_line_MHz": 1.59}}}, "ground_state": {"method": "r²SCAN", "program": "dft", "energy_above_hull_meV_per_atom": 0, "magnetic_order": "none"}, "notes_on_the_results": {"notes": ["By Löwdin's projections, O4's p orbital along the axis of Vzz holds 1.53 electrons, and the two across it 1.75 each on average; O5's p orbital along the axis of Vzz holds 1.54 electrons, and the two across it 1.75 each on average; O8's p orbital along the axis of Vzz holds 1.53 electrons, and the two across it 1.75 each on average. These counts move charge from anions to cations, so they compare only between sites with like neighbours, and to about 0.03 electron. In our tests such counts followed large changes of a gradient, but not always those of about 10%.", "Where the asymmetry is near 1, Vzz's sign and axis say little."]}, "run_times": {"this_property": ["r²SCAN single point with electric field gradients (56 atoms, 48 k-points): 43 s on 16 vCPUs (AMD EPYC).", "r²SCAN single point (56 atoms, 48 k-points): 60 s on 16 vCPUs (AMD EPYC).", "Together these used 27 vCPU-minutes."]}}